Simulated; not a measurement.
{"formula": "HgAsP", "space_group": "P-1", "property": "Bader charges", "method": {"name": "r²SCAN+rVV10, with Bader's analysis of the density", "program": "our DFT code", "known_error": "In our tests on over 100 crystals, our DFT code's and VASP's mean charges of an element differed by 0.01 e in the median, and by about 0.3 e at most, in perchlorates, where our DFT code's match a calculation with all the electrons."}, "notes": ["A Bader charge is not an oxidation state: in a salt it's usually smaller, and in an alloy it also counts how the atoms share the space.", "Our own script averages the atoms' charges, and gives any maximum of the density on a bond between two like atoms of a non-metal or metalloid to those atoms.", "Electrons between the atoms, as in an electride, count as an atom's unless the density has a maximum there.", "The values leave out spin–orbit coupling."], "caution": "The crystal's structure or ground state is in some doubt; see the notes after the results.", "values": {"mean_charges_e": {"Hg": 0.05, "As": 0.12, "P": -0.16}, "mean_basin_volumes_Å3": {"Hg": 26.6, "As": 21.3, "P": 20.0}}, "structure": {"cell": {"a": 4.407, "b": 4.449, "c": 7.696, "alpha": 68.12, "beta": 92.12, "gamma": 77.87}, "sites": [["Hg", "2i", 0.2312, 0.2387, -0.0104], ["As", "2i", 0.45, 0.7461, 0.6295], ["P", "2i", 0.1281, 0.66, 0.3988]], "relaxed_in": "r²SCAN+rVV10", "starting_structure": "a calculated one from the Alexandria database"}, "ground_state": {"method": "r²SCAN+rVV10", "program": "our DFT code", "energy_above_hull_meV_per_atom": 105, "magnetic_order": "none"}, "notes_on_the_results": {"notes": ["The remaining notes are on the crystal's structure and ground state.", "The crystal's relaxation moved far from the starting structure."]}, "run_times": {"this_property": ["Our DFT code, r²SCAN+rVV10 single point with Bader charges (6 atoms, 720 k-points): 29 s on 16 vCPUs (Intel Xeon)."]}}